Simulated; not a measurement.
{"formula": "Gd2Cu(SO4)2(TeO3)2", "space_group": "P-1", "property": "infrared spectrum", "method": {"name": "r²SCAN, from the harmonic vibrations at Γ and the Born charges, with those charges from Berry phases, and with the electronic permittivity in HSE06", "program": "dft", "known_error": "In our tests of r²SCAN on 200 measured infrared and Raman lines of 41 crystals, half of the frequencies were within 1.6% and nine in ten within 7%, soft ones worst, but no intensity was compared with a measurement; none of those tests was on a magnet."}, "notes": ["In our tests HSE06's electronic permittivity was 5% below the measured one in MnO, and 7 to 25% below PBEsol+U's in four oxides.", "By symmetry, the optical modes are 30Ag, seen in Raman spectra alone; and 30Au, seen in infrared spectra alone.", "Only a few kinds of bond are examined in naming a mode's motion, so it may also stretch others.", "The lines are at their harmonic, transverse frequencies. Stability away from Γ wasn't calculated. Intensities are areas, averaged over directions and for a mole of the formula as it's written. A relative one has the largest as 100, and is null where symmetry forbids the line. Only the main shares of the kinetic energy are given.", "The values leave out spin–orbit coupling.", "The remaining notes are on the crystal's structure and ground state.", "r²SCAN can choose the wrong magnetic order, or give one to a crystal that really has none."], "caution": "Some of these results are doubtful; see the notes after them.", "structure": {"cell": {"a": 5.19, "b": 7.913, "c": 8.203, "alpha": 62.19, "beta": 74.17, "gamma": 85.37}, "sites": [["Gd", "2i", 0.0676, 0.25, 0.5203], ["Cu", "1a", 0, 0, 0], ["Te", "2i", 0.4923, 0.7298, 0.1504], ["S", "2i", 0.256, 0.7452, 0.753], ["O", "2i", 0.1387, 0.7444, 0.9365], ["O", "2i", 0.1493, 0.5835, 0.7422], ["O", "2i", 0.1791, 0.9191, 0.595], ["O", "2i", 0.2539, 0.9281, 0.1534], ["O", "2i", 0.2584, 0.5613, 0.3861], ["O", "2i", 0.2703, 0.1858, 0.7606], ["O", "2i", 0.4499, 0.2605, 0.2822]], "relaxed_in": "r²SCAN", "starting_structure": "a measured one from the Crystallography Open Database"}, "values": {"infrared_active_lines": 30, "strongest_line_cm-1": 1187, "its_intensity_km_per_mol": 2395, "total_intensity_km_per_mol": 14897, "highest_polar_longitudinal_frequency_cm-1": 1249, "lines": [{"frequency_cm-1": 72, "symmetry": "Ag", "relative_intensity": null, "raman_active": true, "kinetic_energy": "O 49%, Gd 35%"}, {"frequency_cm-1": 90, "symmetry": "Au", "relative_intensity": 0, "raman_active": false, "kinetic_energy": "Gd 26%, O 25%, Te 25%"}, {"frequency_cm-1": 90, "symmetry": "Ag", "relative_intensity": null, "raman_active": true, "kinetic_energy": "Gd 48%, Te 32%, O 15%"}, {"frequency_cm-1": 96, "symmetry": "Au", "relative_intensity": 0, "raman_active": false, "kinetic_energy": "O 43%, Te 28%"}, {"frequency_cm-1": 102, "symmetry": "Ag", "relative_intensity": null, "raman_active": true, "kinetic_energy": "Te 50%, Gd 28%, O 22%"}, {"frequency_cm-1": 113, "symmetry": "Ag", "relative_intensity": null, "raman_active": true, "kinetic_energy": "O 55%, Gd 25%, Te 19%"}, {"frequency_cm-1": 122, "symmetry": "Au", "relative_intensity": 5, "raman_active": false, "kinetic_energy": "Gd 32%, O 31%"}, {"frequency_cm-1": 128, "symmetry": "Ag", "relative_intensity": null, "raman_active": true, "kinetic_energy": "O 64%, Te 16%"}, {"frequency_cm-1": 134, "symmetry": "Ag", "relative_intensity": null, "raman_active": true, "kinetic_energy": "O 39%, Gd 31%, Te 22%"}, {"frequency_cm-1": 135, "symmetry": "Au", "relative_intensity": 5, "raman_active": false, "kinetic_energy": "O 39%, Cu 28%, Gd 21%"}, {"frequency_cm-1": 147, "symmetry": "Ag", "relative_intensity": null, "raman_active": true, "kinetic_energy": "O 43%, Te 30%, Gd 15%"}, {"frequency_cm-1": 157, "symmetry": "Au", "relative_intensity": 11, "raman_active": false, "kinetic_energy": "O 53%, Cu 19%, Gd 16%"}, {"frequency_cm-1": 162, "symmetry": "Au", "relative_intensity": 12, "raman_active": false, "kinetic_energy": "O 33%, Gd 21%, Cu 20%"}, {"frequency_cm-1": 164, "symmetry": "Ag", "relative_intensity": null, "raman_active": true, "kinetic_energy": "Gd 35%, O 30%, Te 24%"}, {"frequency_cm-1": 170, "symmetry": "Ag", "relative_intensity": null, "raman_active": true, "kinetic_energy": "O 37%, Gd 32%, Te 25%"}, {"frequency_cm-1": 171, "symmetry": "Au", "relative_intensity": 2, "raman_active": false, "kinetic_energy": "O 88%", "motion": "turns SO₄ groups"}, {"frequency_cm-1": 177, "symmetry": "Au", "relative_intensity": 9, "raman_active": false, "kinetic_energy": "O 45%, Cu 18%, Gd 16%"}, {"frequency_cm-1": 181, "symmetry": "Ag", "relative_intensity": null, "raman_active": true, "kinetic_energy": "O 77%, S 18%", "motion": "shifts SO₄ groups"}, {"frequency_cm-1": 186, "symmetry": "Au", "relative_intensity": 4, "raman_active": false, "kinetic_energy": "Cu 33%, O 31%, Te 20%"}, {"frequency_cm-1": 194, "symmetry": "Ag", "relative_intensity": null, "raman_active": true, "kinetic_energy": "O 63%, Gd 19%"}, {"frequency_cm-1": 205, "symmetry": "Au", "relative_intensity": 15, "raman_active": false, "kinetic_energy": "O 59%, Gd 26%"}, {"frequency_cm-1": 208, "symmetry": "Au", "relative_intensity": 6, "raman_active": false, "kinetic_energy": "O 58%, Te 26%"}, {"frequency_cm-1": 210, "symmetry": "Ag", "relative_intensity": null, "raman_active": true, "kinetic_energy": "O 78%"}, {"frequency_cm-1": 225, "symmetry": "Ag", "relative_intensity": null, "raman_active": true, "kinetic_energy": "O 89%"}, {"frequency_cm-1": 226, "symmetry": "Au", "relative_intensity": 6, "raman_active": false, "kinetic_energy": "O 75%", "motion": "turns SO₄ groups"}, {"frequency_cm-1": 246, "symmetry": "Au", "relative_intensity": 6, "raman_active": false, "kinetic_energy": "O 86%"}, {"frequency_cm-1": 265, "symmetry": "Ag", "relative_intensity": null, "raman_active": true, "kinetic_energy": "O 84%"}, {"frequency_cm-1": 282, "symmetry": "Au", "relative_intensity": 19, "raman_active": false, "kinetic_energy": "O 61%, Cu 33%"}, {"frequency_cm-1": 309, "symmetry": "Au", "relative_intensity": 17, "raman_active": false, "kinetic_energy": "O 65%, Cu 25%"}, {"frequency_cm-1": 321, "symmetry": "Ag", "relative_intensity": null, "raman_active": true, "kinetic_energy": "O 94%"}, {"frequency_cm-1": 368, "symmetry": "Ag", "relative_intensity": null, "raman_active": true, "kinetic_energy": "O 93%"}, {"frequency_cm-1": 397, "symmetry": "Au", "relative_intensity": 2, "raman_active": false, "kinetic_energy": "O 98%", "motion": "bends SO₄ groups"}, {"frequency_cm-1": 398, "symmetry": "Au", "relative_intensity": 7, "raman_active": false, "kinetic_energy": "O 91%", "motion": "stretches Cu–O"}, {"frequency_cm-1": 423, "symmetry": "Ag", "relative_intensity": null, "raman_active": true, "kinetic_energy": "O 97%"}, {"frequency_cm-1": 427, "symmetry": "Ag", "relative_intensity": null, "raman_active": true, "kinetic_energy": "O 98%", "motion": "bends SO₄ groups"}, {"frequency_cm-1": 429, "symmetry": "Au", "relative_intensity": 23, "raman_active": false, "kinetic_energy": "O 92%"}, {"frequency_cm-1": 455, "symmetry": "Ag", "relative_intensity": null, "raman_active": true, "kinetic_energy": "O 93%"}, {"frequency_cm-1": 488, "symmetry": "Au", "relative_intensity": 13, "raman_active": false, "kinetic_energy": "O 90%", "motion": "bends SO₄ groups"}, {"frequency_cm-1": 491, "symmetry": "Ag", "relative_intensity": null, "raman_active": true, "kinetic_energy": "O 99%", "motion": "bends SO₄ groups"}, {"frequency_cm-1": 491, "symmetry": "Au", "relative_intensity": 14, "raman_active": false, "kinetic_energy": "O 87%"}, {"frequency_cm-1": 576, "symmetry": "Au", "relative_intensity": 5, "raman_active": false, "kinetic_energy": "O 76%, S 24%", "motion": "bends SO₄ groups"}, {"frequency_cm-1": 590, "symmetry": "Ag", "relative_intensity": null, "raman_active": true, "kinetic_energy": "O 77%, S 23%", "motion": "bends SO₄ groups"}, {"frequency_cm-1": 596, "symmetry": "Ag", "relative_intensity": null, "raman_active": true, "kinetic_energy": "O 79%, S 21%", "motion": "bends SO₄ groups"}, {"frequency_cm-1": 596, "symmetry": "Au", "relative_intensity": 29, "raman_active": false, "kinetic_energy": "O 80%, S 18%", "motion": "bends SO₄ groups"}, {"frequency_cm-1": 607, "symmetry": "Au", "relative_intensity": 54, "raman_active": false, "kinetic_energy": "O 89%", "motion": "stretches Te–O"}, {"frequency_cm-1": 618, "symmetry": "Ag", "relative_intensity": null, "raman_active": true, "kinetic_energy": "O 92%", "motion": "stretches Te–O"}, {"frequency_cm-1": 652, "symmetry": "Au", "relative_intensity": 41, "raman_active": false, "kinetic_energy": "O 78%, S 19%", "motion": "bends SO₄ groups"}, {"frequency_cm-1": 655, "symmetry": "Ag", "relative_intensity": null, "raman_active": true, "kinetic_energy": "O 76%, S 24%", "motion": "bends SO₄ groups"}, {"frequency_cm-1": 679, "symmetry": "Au", "relative_intensity": 40, "raman_active": false, "kinetic_energy": "O 88%", "motion": "stretches Te–O"}, {"frequency_cm-1": 688, "symmetry": "Ag", "relative_intensity": null, "raman_active": true, "kinetic_energy": "O 92%", "motion": "stretches Te–O"}, {"frequency_cm-1": 742, "symmetry": "Au", "relative_intensity": 20, "raman_active": false, "kinetic_energy": "O 94%", "motion": "stretches Te–O"}, {"frequency_cm-1": 755, "symmetry": "Ag", "relative_intensity": null, "raman_active": true, "kinetic_energy": "O 94%", "motion": "stretches Te–O"}, {"frequency_cm-1": 983, "symmetry": "Au", "relative_intensity": 19, "raman_active": false, "kinetic_energy": "O 92%", "motion": "stretches S–O"}, {"frequency_cm-1": 1000, "symmetry": "Ag", "relative_intensity": null, "raman_active": true, "kinetic_energy": "O 98%", "motion": "stretches S–O symmetrically"}, {"frequency_cm-1": 1045, "symmetry": "Au", "relative_intensity": 53, "raman_active": false, "kinetic_energy": "O 66%, S 34%", "motion": "stretches S–O antisymmetrically"}, {"frequency_cm-1": 1069, "symmetry": "Ag", "relative_intensity": null, "raman_active": true, "kinetic_energy": "O 60%, S 40%", "motion": "stretches S–O antisymmetrically"}, {"frequency_cm-1": 1111, "symmetry": "Ag", "relative_intensity": null, "raman_active": true, "kinetic_energy": "O 57%, S 43%", "motion": "stretches S–O antisymmetrically"}, {"frequency_cm-1": 1115, "symmetry": "Au", "relative_intensity": 82, "raman_active": false, "kinetic_energy": "O 57%, S 43%", "motion": "stretches S–O antisymmetrically"}, {"frequency_cm-1": 1177, "symmetry": "Ag", "relative_intensity": null, "raman_active": true, "kinetic_energy": "O 56%, S 44%", "motion": "stretches S–O antisymmetrically"}, {"frequency_cm-1": 1187, "symmetry": "Au", "relative_intensity": 100, "raman_active": false, "kinetic_energy": "O 55%, S 45%", "motion": "stretches S–O antisymmetrically"}]}, "ground_state": {"method": "r²SCAN", "program": "dft", "energy_above_hull_meV_per_atom": 0, "magnetic_order": "antiferromagnetic"}, "notes_on_the_results": {"notes": ["The second strongest line, at 1115 cm⁻¹, is 82% as strong as the strongest, so a small error could make them change places.", "The Born charges, as means over directions and each element's atoms, are 4.22 for Gd, 1.99 for Cu, 3.78 for Te, 3.84 for S and −1.83 for O. A line's dipole needn't follow from the mean Born charges, since their principal values run from 1.54 to 2.44 for Cu, from 2.59 to 4.53 for Te and from −3.47 to −0.89 for O.", "The remaining notes are on the crystal's structure and ground state.", "Without a U, the gap in r²SCAN of a compound with moments on an open d shell can be several times too narrow."]}, "run_times": {"this_property": ["r²SCAN finite-difference Γ-point phonons with their ground state (42 atoms, 36 k-points, spin-polarised): 47 min on 16 vCPUs (AMD EPYC).", "r²SCAN single point with Berry-phase polarisation, 64 runs (42 atoms, 4×4×4 k-mesh, spin-polarised): 41 s to 2.4 min each on 16 vCPUs, summing to 2.0 h.", "HSE06 single point (42 atoms, 12 k-points, spin-polarised): 66 s on 16 vCPUs (AMD EPYC).", "HSE06 DFPT permittivity and Born charges with their ground state (42 atoms, 12 k-points, further k-points of its own for the field's response, spin-polarised): 13 min on 32 vCPUs (AMD EPYC).", "Together these used 52 vCPU-hours."]}}